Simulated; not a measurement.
{"formula": "Ac2CdMnO6", "space_group": "C2/m", "property": "relaxed structure and formation energy", "method": {"name": "r²SCAN+U (U = 1.7 eV on Mn)", "program": "dft", "known_error": "On oxides and halides with a U in our tests, it missed measured formation enthalpies by 0.03 eV per atom and volumes by 1% on average."}, "notes": ["A learned potential took the relaxation's first steps, and DFT finished it. No distortion of lower symmetry was looked for, except any that an order of spins or orbitals brings, so the crystal may be unstable against one.", "The values with spin–orbit coupling rest on a further run, with no atom moved and the spins started along c. All the others leave it out.", "The hull is built from a list of measured and predicted phases of these elements, in the same method. Most of those were relaxed by a learned potential and then loosely by DFT, which in a few left the potential's cell as it was.", "The energies of the metals with a U, and of O₂, F₂ and Cl₂, each have a shift that is fitted to measured formation enthalpies.", "A label such as O1 counts that element's sites, in the structure's order.", "The formation energy is relative to hcp Cd, Mn's fitted energy, fcc Ac and O₂'s fitted energy.", "Our list of phases has no other structure of this formula, so none was compared.", "Actinium has no stable isotope, so this crystal is radioactive.", "Its gap is called direct or indirect in the zone of the magnetic cell, which is twice as large as the crystal's primitive cell and folds its bands.", "In our tests on oxides, the gap in r²SCAN with a U missed measured ones by 0.5 eV on average, and was about as often too wide as too narrow.", "r²SCAN+U can choose the wrong magnetic order, or give one to a crystal that really has none."], "values": {"formation_energy_eV_per_atom": -2.794, "energy_above_hull_meV_per_atom": 0, "band_gap_eV": 2.29, "gap_is_direct": false, "least_direct_gap_eV": 2.49, "density_g_per_cm3": 8.84, "volume_Å3_per_atom": 13.48, "magnetic_order": "antiferromagnetic", "kind_of_order_is_decided_in_this_method": true, "net_moment_μB_per_formula_unit": 0.0, "formation_energy_with_spin_orbit_eV_per_atom": -2.79, "band_gap_with_spin_orbit_eV": 2.28, "dimensions_of_bonding": 3, "is_polar": false, "nearest_neighbours_Å": {"Mn–O": 1.91, "Cd–O": 2.24, "Ac–O": 2.5}, "neighbours": {"Cd": "6 O (4 at 2.24 and 2 at 2.25 Å) [CdO₆ octahedron, angles 85 to 95°]", "Mn": "6 O (4 at 1.91 and 2 at 1.92 Å) [MnO₆ octahedron]", "Ac": "12 O at 2.50 to 3.35 Å [distorted AcO₁₂ cuboctahedron]", "O1": "1 Mn at 1.92 Å, 1 Cd at 2.25 Å and 3 Ac (1 at 2.50 and 2 at 2.90 Å)", "O2": "1 Mn at 1.91 Å, 1 Cd at 2.24 Å (Mn–O–Cd 159°) and 4 Ac (2 at 2.58 to 2.62 and 2 at 3.12 to 3.26 Å)"}, "shortest_distances_of_other_pairs_Å": {"Mn–Ac": 3.48, "Cd–Ac": 3.51}, "lowest_mixture_of_other_formulas": [{"formula": "Ac4Mn3O12", "space_group": "R-3m", "share_of_atoms": 0.633, "formation_energy_eV_per_atom": -2.975, "structure_is_from": "our own calculations"}, {"formula": "CdO", "space_group": "Fm-3m", "share_of_atoms": 0.2, "formation_energy_eV_per_atom": -1.331, "structure_is_from": "the Materials Project"}, {"formula": "Ac2O3", "space_group": "P-3m1", "share_of_atoms": 0.167, "formation_energy_eV_per_atom": -3.688, "structure_is_from": "the Materials Project"}], "energy_above_that_mixture_meV_per_atom": -29}, "structure": {"cell": {"a": 9.891, "b": 5.69, "c": 5.835, "beta": 124.79}, "sites": [["Cd", "2a", 0, 0, 0], ["Mn", "2d", 0, 0.5, 0.5], ["Ac", "4i", 0.2475, 0, 0.7395], ["O", "4i", 0.2721, 0, 0.1909], ["O", "8j", 0.0469, 0.265, 0.3207]], "relaxed_in": "r²SCAN+U (U = 1.7 eV on Mn)", "before_relaxation": {"source": "a calculated one from the Alexandria database", "space_group": "C2/m", "cell": {"a": 9.991, "b": 5.742, "c": 5.9, "beta": 124.29}, "sites": [["Cd", "2a", 0, 0, 0], ["Mn", "2d", 0, 0.5, 0.5], ["Ac", "4i", 0.2468, 0, 0.7357], ["O", "4i", 0.2735, 0, 0.1824], ["O", "8j", 0.0543, 0.264, 0.3279]]}}, "notes_on_the_results": {"notes": ["Through its 6 O, Cd shares faces with 8 Ac, and corners with 6 Mn. Through its 6 O, Mn shares faces with 8 Ac, and corners with 6 Cd. Through its 12 O, Ac shares faces with 4 Cd, 4 Mn and 6 Ac, and corners with 12 Ac.", "The relaxed crystal is itself among the listed phases, one from Alexandria.", "Occupations of the d shells' natural orbitals, out of 1 for each spin, with U = 1.7 eV on Mn: Mn, majority 0.99 × 3, 0.49 × 2 and minority 0.32 × 2, 0.12 × 3."]}, "run_times": {"relaxation_and_ground_state": ["The learned potential PET-OMat, first guess at the structure, which DFT may not use (10 atoms): 9 s on 4 vCPUs (Intel Xeon).", "r²SCAN+U single point, 10 runs: from 13 s (10 atoms, 48 k-points, light settings) to 53 s (20 atoms, 24 k-points, spin-polarised, light settings) on 4 vCPUs (Intel Xeon), summing to 6.2 min.", "r²SCAN+U single point, 3 runs (spin-polarised): from 31 s (10 atoms, 300 k-points) to 72 s (20 atoms, 168 k-points) on 16 vCPUs, summing to 2.3 min.", "r²SCAN+U relaxation (10 atoms, 4×4×4 k-mesh, spin-polarised, 7 steps): 40 s on 16 vCPUs (AMD EPYC).", "r²SCAN+U single point with band energies, 4 runs (20 atoms, spin-polarised): from 21 s (24 k-points, bands at 13 k-points) to 1.7 min (168 k-points, bands at 145 k-points) on 16 vCPUs (AMD EPYC), summing to 4.6 min.", "r²SCAN+U+SOC single point with band energies (20 atoms, 24 k-points, bands at 13 k-points): 1.8 min on 16 vCPUs (AMD EPYC).", "Together these used 2.9 vCPU-hours."]}}